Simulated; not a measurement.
{"formula": "LiBa2OsO6", "space_group": "Fm-3m", "property": "Mössbauer parameters", "of": {"nucleus": "189Os"}, "method": {"name": "r²SCAN", "program": "dft", "known_error": "In our tests its isomer shifts missed 5 measured ones by 0.18 mm/s on average, of a range of 5.3."}, "notes": ["The parameters are for atoms at rest. They are calculated with harder PAW data than usual. Velocities are for the γ ray of 36.2 keV.", "The hyperfine field rests on the calculated magnetic order, leaves out its orbital and dipolar parts, which can be as large, and isn't given as a value. It has hardly been tested at this nucleus, and may be several times off.", "The isomer shift is against a source of ¹⁸⁹Ir, from the density at the nucleus by a straight line that is fitted to the measured shifts of 5 sites. So few sites, none of them in an alloy, make the known error itself unsure, and three of them are complex ions, which we calculated in salts of our own choice.", "The values leave out spin–orbit coupling.", "The remaining notes are on the crystal's structure and ground state.", "Without a U, r²SCAN can turn an insulating oxide or halide with moments into a metal.", "The magnetic orders were compared without spin–orbit coupling, which is strong on Os, and can change which is lowest.", "r²SCAN can give a metal moments that are too large, or that the real one lacks, and can choose the wrong order."], "values": {"sites": {"Os": {"isomer_shift_mm_per_s": -1.86, "quadrupole_coupling_mm_per_s": 0, "contact_hyperfine_field_T": null}}}, "structure": {"cell": {"a": 8.099}, "sites": [["Li", "4a", 0, 0, 0], ["Ba", "8c", 0.25, 0.25, 0.25], ["Os", "4b", 0.5, 0.5, 0.5], ["O", "24e", 0.2669, 0, 0]], "relaxed_in": "r²SCAN", "starting_structure": "a measured one from the Crystallography Open Database"}, "ground_state": {"method": "r²SCAN", "program": "dft", "energy_above_hull_meV_per_atom": 0, "magnetic_order": "ferromagnetic"}, "notes_on_the_results": {"notes": ["At Os the calculation gives a contact hyperfine field of −44.9 T, counted as positive along the crystal's net spin moment.", "By Löwdin's projections, Os's d orbitals hold 5.51 electrons. These counts move charge from anions to cations, so they compare only between sites with like neighbours, and to about 0.03 electron."]}, "run_times": {"this_property": ["r²SCAN single point with electric field gradients (10 atoms, 14×14×14 k-mesh, spin-polarised, 800 eV cutoff): 50 s on 16 vCPUs (AMD EPYC).", "r²SCAN single point with electric field gradients (10 atoms, 11×11×11 k-mesh, spin-polarised, 800 eV cutoff): 96 s on 4 vCPUs (Intel Xeon).", "r²SCAN single point (10 atoms, 9×9×9 k-mesh, spin-polarised): 37 s on 4 vCPUs (Intel Xeon).", "Together these used 22 vCPU-minutes."]}}